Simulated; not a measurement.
{"formula": "MoMnRuAl", "space_group": "F-43m", "property": "orbital make-up of the electronic states", "method": {"name": "r²SCAN, with Löwdin's projections of the states", "program": "our DFT code", "known_error": "In our tests on 61 crystals, our DFT code and VASP agreed within 0.05 eV on a centre and 1 point on a share nine times in ten, but another choice of orbitals often changes a share by 10 to 60% of itself, and typically moves a centre by 0.1 eV, or by 0.3 for an early metal's d and 0.7 for a metal's p."}, "notes": ["Our DFT code projects the states on free atoms' orbitals, made orthogonal by Löwdin's method, and our own script averages over energy, so counts and shares are approximate.", "A shell's centre is the mean energy of the middle 80% of its filled states, over all its element's atoms, and its marks are the means around their 10% and 90% points. Its count includes its share of the bonds, so a formally empty shell has one too.", "Energies are from the Fermi level, and states are counted down to −12 eV, or −17 for Mo 4d and Al 3p. A shell may have gaps between its marks, so its centre is a mean and needn't be a level. Weight in a distant band can pull a mark far out, and the centre too.", "Densities of states are of both spins, and are converged to about 5%, except beside narrow peaks and in dips. Those at the Fermi level are averaged over about 0.1 eV, so beside a steep edge they take in its tail.", "The rest of the states lies in shells that aren't named, such as most elements' outer s, or in no orbital, as between the atoms. Most metals' empty p shells aren't projected on, so their neighbours' counts and shares take in part of that weight.", "The remaining notes are on the crystal's structure and ground state.", "r²SCAN can give a metal moments that are too large, or that the real one lacks, and can choose the wrong order."], "structure": {"cell": {"a": 6.089}, "sites": [["Mo", "4a", 0, 0, 0], ["Mn", "4c", 0.25, 0.25, 0.25], ["Ru", "4d", 0.75, 0.75, 0.75], ["Al", "4b", 0.5, 0.5, 0.5]], "relaxed_in": "r²SCAN", "starting_structure": "a calculated one from the Open Quantum Materials Database"}, "values": {"filled_shells": {"Mo 4d": {"electrons_per_atom": 5.3, "centre_eV": -3.1, "lower_mark_eV": -5.5, "upper_mark_eV": -0.7}, "Mn 3d": {"electrons_per_atom": 5.7, "centre_eV": -2.71, "lower_mark_eV": -4.6, "upper_mark_eV": -0.7}, "Ru 4d": {"electrons_per_atom": 7.4, "centre_eV": -3.3, "lower_mark_eV": -5.3, "upper_mark_eV": -1.3}, "Al 3p": {"electrons_per_atom": 2.4, "centre_eV": -3.81, "lower_mark_eV": -6.0, "upper_mark_eV": -1.3}}, "states_at_the_fermi_level_per_eV_per_atom": 0.56, "mean_states_per_eV_per_atom_in_ranges_from_the_fermi_level": {"−1.5 to 0 eV": 0.56, "−0.3 to 0 eV": 0.55, "0 to 0.3 eV": 0.74, "0 to 1.5 eV": 0.96}, "shares_at_the_fermi_level_percent": {"Mo 4d": 31, "Mn 3d": 27, "Ru 4d": 25, "Al 3p": 8, "the rest": 8}, "states_at_the_fermi_level_per_eV_per_atom_of_its_element": {"Mo 4d": 0.7, "Mn 3d": 0.61, "Ru 4d": 0.56, "Al 3p": 0.18}}, "ground_state": {"method": "r²SCAN", "program": "our DFT code", "energy_above_hull_meV_per_atom": 165, "magnetic_order": "antiferromagnetic"}, "notes_on_the_results": {"notes": ["Within 1.5 eV of the Fermi level the density of states, per eV and atom and averaged over about 0.1 eV, is highest (1.35) at +1.25 eV. Within 1.5 eV of the Fermi level it is lowest (0.25) at −1.30 eV."]}, "run_times": {"this_property": ["Our DFT code, r²SCAN single point with density of states (8 atoms, 384 k-points, 2,475-point k-mesh for the density of states, spin-polarised): 58 s on 16 vCPUs (Intel Xeon)."]}}